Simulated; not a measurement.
{"formula": "Ta2VTe6", "space_group": "C2/m", "property": "relaxed structure and formation energy", "method": {"name": "r²SCAN+rVV10", "program": "dft", "known_error": "On layered crystals in our tests, it missed measured formation enthalpies by 0.08 eV per atom and volumes by 1.9% on average. Its competing phases and elements may have used any of our builds. Put on one zero, their energies agreed within 0.13 meV per atom in nine of ten, but about one magnetic run in fifty ended in another state."}, "notes": ["The values with spin–orbit coupling rest on a further run, with no atom moved and the spins started along c. All the others leave it out.", "The hull is built from a list of measured and predicted phases of these elements, in the same method. Most of those were relaxed by a learned potential and then loosely by DFT, which in a few left the potential's cell as it was.", "In our tests the cohesive energies of 22 transition metals missed by 0.4 eV per atom on average, and a compound carries its elements' errors in proportion.", "The states at the Fermi level are averaged over about 0.1 eV.", "A label such as Te1 counts that element's sites, in the structure's order.", "The formation energy is relative to bcc Ta, bcc V and trigonal Te.", "r²SCAN+rVV10 can give a metal moments that are too large, or that the real one lacks, and can choose the wrong order."], "caution": "Some of these results are doubtful; see the notes after them.", "structure": {"cell": {"a": 14.99, "b": 3.727, "c": 9.431, "beta": 109.83}, "sites": [["Ta", "4i", 0.3489, 0, 0.7008], ["V", "2a", 0, 0, 0], ["Te", "4i", 0.0159, 0, 0.3028], ["Te", "4i", 0.3007, 0, 0.3724], ["Te", "4i", 0.3579, 0, 0.9858]], "relaxed_in": "r²SCAN+rVV10", "before_relaxation": {"source": "a calculated one from the Open Quantum Materials Database", "space_group": "C2/m", "cell": {"a": 14.994, "b": 3.653, "c": 9.496, "beta": 111.32}, "sites": [["Ta", "4i", 0.3614, 0, 0.7101], ["V", "2a", 0, 0, 0], ["Te", "4i", 0.0043, 0, 0.3003], ["Te", "4i", 0.2946, 0, 0.3791], ["Te", "4i", 0.3593, 0, 0.9895]]}}, "values": {"formation_energy_eV_per_atom": -0.441, "energy_above_hull_meV_per_atom": 27, "cohesive_energy_eV_per_atom": 4.51, "band_gap_eV": 0.0, "states_at_fermi_level_per_eV_per_atom": 0.21, "unenhanced_sommerfeld_coefficient_mJ_per_K2_per_mol_of_atoms": 0.49, "density_g_per_cm3": 7.89, "volume_Å3_per_atom": 27.54, "magnetic_order": "antiferromagnetic", "kind_of_order_is_decided_in_this_method": true, "net_moment_μB_per_formula_unit": 0.0, "formation_energy_with_spin_orbit_eV_per_atom": -0.44, "band_gap_with_spin_orbit_eV": 0.0, "states_at_fermi_level_with_spin_orbit_per_eV_per_atom": 0.22, "dimensions_of_bonding": 2, "is_polar": false, "nearest_neighbours_Å": {"Ta–Te": 2.65, "V–Te": 2.78}, "neighbours": {"Ta": "6 Te at 2.65 to 2.93 Å and 2 V at 3.50 Å [TaTe₆ octahedron, uneven bonds, angles 81 to 103°]", "V": "6 Te (2 at 2.78 and 4 at 2.80 Å) and 4 Ta at 3.50 Å [VTe₆ octahedron, angles 81 to 99°]", "Te1": "2 Ta at 2.76 Å and 1 V at 2.78 Å", "Te2": "3 Ta (2 at 2.82 and 1 at 2.93 Å)", "Te3": "1 Ta at 2.65 Å and 2 V at 2.80 Å"}, "shortest_distances_of_other_pairs_Å": {"Ta–Ta": 3.73, "V–V": 3.73}, "lowest_mixture_of_other_formulas": [{"formula": "TaTe2", "space_group": "C2/m", "share_of_atoms": 0.667, "formation_energy_eV_per_atom": -0.428, "structure_is_from": "the Materials Project"}, {"formula": "VTe2", "space_group": "Pa-3", "share_of_atoms": 0.333, "formation_energy_eV_per_atom": -0.547, "structure_is_by_analogy": true}], "energy_above_that_mixture_meV_per_atom": 27}, "notes_on_the_results": {"notes": ["DFT reaches this structure both by itself and after a learned potential has taken the relaxation's first steps. No distortion of lower symmetry was looked for, except any that an order of spins or orbitals brings, so the crystal may be unstable against one.", "Through its 6 Te, Ta shares edges with 4 Ta and 2 V. Through its 6 Te, V shares edges with 4 Ta and 2 V.", "The strongest bonds, judged by their lengths, form layers, and the shortest contact between those is Te–Te at 3.82 Å.", "Another structure of this formula, one from Alexandria in space group C2/m too, lies 5 meV per atom above the crystal, which counts as a tie, and its volume is about 2% larger.", "Against the structure on which the magnetic orders were first compared, the lowest one's relaxation strains the crystal by up to 1.2% and shifts atoms by up to 0.12 Å.", "It has no gap, as the valence and conduction bands overlap, by at least 0.23 eV.", "With spin–orbit coupling it has no gap, as the valence and conduction bands overlap by at least 0.19 eV. Without it there is none, as they overlap by at least 0.23 eV. The two overlaps come from different k-points, so a change in them needn't all be the coupling's."]}, "run_times": {"relaxation_and_ground_state": ["The learned potential PET-OMat, first guess at the structure, which DFT may not use (9 atoms): 11 s on 4 vCPUs (AMD EPYC).", "r²SCAN+rVV10 single point, 3 runs (9 atoms): from 8 s (144 k-points, light settings) to 24 s (60 k-points, spin-polarised) on 4 vCPUs (AMD EPYC), summing to 44 s.", "r²SCAN+rVV10 single point, 11 runs (spin-polarised, light settings): from 9 s (9 atoms, 144 k-points) to 37 s (36 atoms, 40 k-points) on 16 vCPUs (AMD EPYC), summing to 3.1 min.", "r²SCAN+rVV10 relaxation, 10 runs (spin-polarised): from 20 s (9 atoms, 60 k-points, 9 steps) to 4.1 min (36 atoms, 160 k-points, 6 steps) on 16 vCPUs (AMD EPYC), summing to 17 min.", "r²SCAN+rVV10 single point with band energies, 3 runs (18 atoms, 320 k-points, spin-polarised): from 1.7 min (bands at 30 k-points) to 2.5 min (bands at 274 k-points) on 16 vCPUs (AMD EPYC), summing to 6.2 min.", "r²SCAN+rVV10 single point with density of states (18 atoms, 45 k-points, 360-point k-mesh for the density of states, spin-polarised): 73 s on 16 vCPUs (AMD EPYC).", "r²SCAN+rVV10+SOC single point with density of states (18 atoms, 45 k-points, 360-point k-mesh for the density of states): 20 min on 16 vCPUs (AMD EPYC).", "r²SCAN+rVV10+SOC single point with band energies (18 atoms, 45 k-points, bands at 16 k-points): 69 s on 16 vCPUs (AMD EPYC).", "Together these used 13 vCPU-hours."]}}